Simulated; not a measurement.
{"formula": "Cs2CdCl3F", "space_group": "Immm", "property": "refractive index and optical absorption", "method": {"name": "r²SCAN+rVV10 by independent particles, moved to HSE06's gap, without excitons, local fields, phonons or spin–orbit coupling", "program": "dft", "known_error": "In our tests on 54 crystals with direct gaps over 1.2 eV, it missed the refractive index measured below the gap by 3% on average, while Abbe numbers were about a quarter too high, and absorption near the edge was often only half the measured."}, "notes": ["The onsets rest on HSE06's gap, which is too narrow in such halides, and leave out excitons, which lower a real edge and so take back part of that error. In our tests on five, that gap lay from 1.5 eV under the measured edge of absorption to 0.3 above it.", "The remaining notes are on the crystal's structure and ground state.", "The gap of a halide in r²SCAN+rVV10 is typically 25 to 35% too narrow, by our tests."], "values": {"refractive_index_at_long_wavelengths": 1.67, "electronic_permittivity": 2.8, "refractive_index_at_589_nm": 1.7, "refractive_index_at_589_nm_by_polarisation": {"along a": 1.66, "along b": 1.71, "along c": 1.71}, "birefringence_at_long_wavelengths": 0.046, "birefringence_at_589_nm": 0.05, "abbe_number": 45, "onset_of_direct_absorption_at_1_per_μm_eV": 5.45, "onset_above_band_gap_eV": 0.51, "onset_of_direct_absorption_at_10_per_μm_eV": 6.12, "direct_absorption_at_589_nm_per_μm": 0, "efficiency_of_an_ideal_solar_cell_0.5_μm_thick_by_direct_absorption_percent": 0.0}, "structure": {"cell": {"a": 4.511, "b": 5.296, "c": 17.171}, "sites": [["Cs", "4i", 0, 0, 0.3548], ["Cd", "2a", 0, 0, 0], ["Cl", "2d", 0.5, 0, 0.5], ["Cl", "4i", 0, 0, 0.1527], ["F", "2b", 0, 0.5, 0.5]], "relaxed_in": "r²SCAN+rVV10", "starting_structure": "a calculated one from the Alexandria database"}, "ground_state": {"method": "r²SCAN+rVV10", "program": "dft", "energy_above_hull_meV_per_atom": 23, "magnetic_order": "none"}, "notes_on_the_results": {"notes": ["Every transition is moved up by 0.88 eV, which makes the least direct gap 5.36 eV, as in HSE06. The band gap in HSE06 is 4.94 eV, and without phonons nothing is absorbed between the two.", "The transition across r²SCAN+rVV10's least direct gap, at Γ, is weak: its Kane energy 2|p|²/m is 0.52 eV, as a mean over polarisations (1.5 along a, 0.01 along b and 0.00 along c). That is summed over the 2 transitions within about 0.03 eV of the lowest. The first transition at that point whose mean Kane energy is 1 eV or more lies 0.21 eV higher.", "Some polarisation reaches 1 per μm at 5.42 eV, and at 5.51 eV all of them do, a spread of 0.09 eV. By axis, it is first reached at 5.43 eV along a, 5.42 eV along b and 5.51 eV along c.", "Up to 12 eV, the mean ε₂, smoothed by 0.1 eV, has peaks of 2.7 at 8.2 eV and 3.5 at 10.8 eV."]}, "run_times": {"this_property": ["HSE06 single point with band energies (7 atoms, 32 k-points, bands at 5 k-points): 12 s on 16 vCPUs (Intel Xeon).", "r²SCAN+rVV10 single point with independent-particle optics (7 atoms, 72 k-points, 70 bands, k·p interpolation between the k-points): 21 s on 4 vCPUs (AMD EPYC).", "r²SCAN+rVV10 single point with independent-particle optics (7 atoms, 72 k-points, 1 k-point for the optics, 19 empty bands): 14 s on 4 vCPUs (AMD EPYC).", "Together these used 5.5 vCPU-minutes."]}}